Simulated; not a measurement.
{"formula": "Mg4NiRh", "space_group": "P4/mmm", "property": "magnetic ground state among collinear orders", "method": {"name": "r²SCAN", "program": "dft", "known_error": "On metals of V to Ni other than oxides and halides in our tests, it told rightly whether a magnet has a net moment or is an antiferromagnet in 82 of 96, made strong magnets' net moments 14% too large on average, and gave moments to 13 of 22 that have no magnetic order. Its competing phases and elements may have used any of our builds. Put on one zero, their energies agreed within 0.13 meV per atom in nine of ten, but about one magnetic run in fifty ended in another state."}, "notes": ["The moments are spins alone, and a site's is that within a sphere whose radius is about 0.4 of its atom's shortest bond.", "Plain r²SCAN's moments in the antiferromagnetic metals that we tested were about right where the measured ones are large, but 1 to 2 μB too high where those are about 2 μB or less. Plain r²SCAN also gives moments, small or large, to many metals that have no magnetic order."], "caution": "Some of these results are doubtful; see the notes after them.", "values": {"magnetic_order": "antiferromagnetic", "kind_of_order_is_decided_in_this_method": false, "net_moment_μB_per_formula_unit": 0.0, "site_moments_μB": {"Ni": [0.38, -0.38]}, "list_of_orders": [{"order": "the ground state's order (spins opposed in all of the Ni–Ni pairs at 10.17 Å)", "energy_meV_per_magnetic_atom": -0.1}, {"order": "parallel spins", "energy_meV_per_magnetic_atom": 0}, {"order": "no moments", "energy_meV_per_magnetic_atom": 7.8}]}, "structure": {"cell": {"a": 3.132, "c": 10.244}, "sites": [["Mg", "2g", 0, 0, 0.3576], ["Mg", "2h", 0.5, 0.5, 0.1421], ["Ni", "1a", 0, 0, 0], ["Rh", "1d", 0.5, 0.5, 0.5]], "relaxed_in": "r²SCAN", "starting_structure": "a calculated one from the Alexandria database"}, "ground_state": {"method": "r²SCAN", "program": "dft", "energy_above_hull_meV_per_atom": 28}, "notes_on_the_results": {"notes": ["By their coarse meshes of k-points, the list's energies can be several meV off.", "The magnetic order is undecided, since the lowest states are too close to rank with confidence. One of them has a net moment of 0.3 μB per formula unit, and the values are for another. Spins are parallel out to 9.90 Å, and opposed in all of the Ni–Ni pairs at 10.24 Å and in all at 10.71 Å. The spins form alternating (001) layers, 10.2 Å apart. DFT often gives a metal weak moments that the real one lacks, so this one's may not be real.", "This is the lowest state found from seven collinear starts. The list's distances and energies, per Ni, are from rougher runs with fewer k-points, on the structure relaxed from parallel spins. With the two compared states relaxed and with the full k-points, this state lies 1.2 meV per Ni below parallel spins."]}}